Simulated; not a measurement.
{"formula": "Zr3Zn2Al3", "space_group": "Cmcm", "property": "optical response and colour of a metal", "method": {"name": "r²SCAN", "program": "dft", "known_error": "In our tests on 21 metals, its reflectance near 633 nm missed the measured one by 4 percentage points in the median, but by 19 to 28 in copper, TiN and AuAl₂, and in an earlier test by 38 in VN."}, "notes": ["The spectrum is that of independent particles, without local fields or spin–orbit coupling. The free electrons' damping isn't calculated, but taken as 0.1 eV. The transitions between bands are smeared by 0.1 eV, and their lifetimes, which would smooth peaks and dips, are left out.", "A reflectance is a flat surface's at normal incidence, and the colour is that of its mirror reflection in daylight. They and ε are means over polarisations. The film is free-standing and has that mean ε, and the sunlight is AM1.5G. The sphere is far smaller than the wavelength, and a value for a range is a mean over photon energy.", "The lowest plasmon is taken as the first energy at which ε₁ rises through zero with an ε₂ under 2, or under 5 if that zero is sharp. The strongest peak of energy loss can lie far higher. Over 8 eV ε₁ often grazes zero, so the plasmon can be many eV wide, and another zero could have counted. Its energy hasn't been tested against measurement."], "structure": {"cell": {"a": 4.08, "b": 10.162, "c": 13.956}, "sites": [["Zr", "4c", 0, 0.1458, 0.25], ["Zr", "8f", 0, 0.4262, 0.1143], ["Zn", "8f", 0, 0.2856, 0.6076], ["Al", "4c", 0, 0.8654, 0.25], ["Al", "8f", 0, 0.1182, 0.0389]], "relaxed_in": "r²SCAN", "starting_structure": "a calculated one from the Alexandria database"}, "values": {"unscreened_plasma_energy_of_free_electrons_eV": 2.66, "least_unscreened_plasma_energy_over_polarisations_eV": 2.48, "polarisation_of_plasmon_and_onset": "along c", "lowest_plasmon_eV": 15.51, "interband_onset_eV": null, "reflectance_percent": {"450 nm": 43, "550 nm": 48, "633 nm": 51, "650 nm": 52}, "permittivity_at_633_nm": {"ε1": 0.01, "ε2": 17}, "interband_ε2": {"0.5 eV": 75, "0.75 eV": 37, "1 eV": 35, "1.25 eV": 27, "1.5 eV": 24, "2 eV": 16, "3 eV": 13, "5 eV": 13}, "colour_CIELAB": {"L*": 74, "a*": 2, "b*": 5, "C*": 5}, "sunlight_absorbed_by_an_opaque_piece_percent": 46, "daylight_through_a_10_nm_film_percent": 30, "width_of_hyperbolic_range_eV": 0.0, "absorption_of_a_small_sphere_in_water_um2_per_um3": {"400 to 700 nm": 16, "700 to 1350 nm": 5.4}, "mean_interband_ε2_from_800_to_2500_nm": 36}, "ground_state": {"method": "r²SCAN", "program": "dft", "energy_above_hull_meV_per_atom": 39, "magnetic_order": "none"}, "notes_on_the_results": {"notes": ["The free electrons' plasma energy is 2.66 eV (2.5 along a, 2.5 along b and 3.0 along c). The plasmon is given for light polarised along c, where the crystal conducts best. That polarisation's ε₁ first rises through zero at 1.91 eV, but with an ε₂ of 14 that is too damped to count as a plasmon. The lowest zero that is sharp, or has little loss, is the plasmon at 15.51 eV.", "For light polarised along c, the ε₂ of the transitions between bands is already over 1 at 0.3 eV, the lowest energy that is looked at, so no onset is given. A clear window, in which it stays under 1 just above the plasmon, is looked for only where the plasmon lies under 5 eV.", "At 633 nm, by axis, ε is 2.7 + 18i along a, −3.8 + 19i along b and 1.0 + 14i along c. Depending on the polarisation, it reflects 50% along a, 57% along b and 46% along c, a contrast of 11 points.", "The absorption of a small sphere of it in water has no strong, clear peak between 0.5 and 5 eV, but rises to 38 μm² per μm³ by 5 eV. The sphere's plasmon needs ε₁ near −3.5 and a small ε₂.", "From 0.3 eV, the lowest energy that is looked at, to 2.31 eV, ε₁ is negative for one polarisation and positive for another, and that is the widest of several such stretches. But to count as hyperbolic it has to be larger in size than ε₂ in both, and no such range is 0.05 eV wide. Within that stretch it comes nearest at 0.82 eV, where ε is 8.1 + 31i along a, 6.0 + 42i along b and −9.0 + 35i along c."]}, "run_times": {"this_property": ["r²SCAN single point with independent-particle optics (16 atoms, 288 k-points, 144-point k-mesh for the optics, 185 bands, k·p interpolation between the k-points): 48 s on 16 vCPUs (AMD EPYC)."]}}